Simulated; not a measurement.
{"step": "ZrCpCl3* + AlH3* → ZrCpCl2* + AlH3Cl*", "abbreviations": {"Cp": "cyclopentadienyl, C5H5"}, "face": "D0₂₃-ZrAl₃(110)", "about": "Part of a network of reactions for the thermal atomic layer deposition of ZrAl3 on itself. The slab was cut from the crystal at rev-vdW-DF2's lattice (a = 4.007, c = 17.296 Å), and is 8.6 Å thick, with its lowest 57% of atoms held and Al outermost. In rev-vdW-DF2 it had the lowest surface energy of 26 endings of 5 low-index faces that aren't polar, each in its smallest cell, at chemical potentials midway between those of the film's equilibria with its two neighbouring solids. In rev-vdW-DF2's tests of this slab with Cl, CO and an adatom, a finer k-mesh than the energies' moved an energy of adsorption by up to 0.03 eV (1.9%), a wider cell (where the site was the same) by 0.01 eV (0.7%), and more held layers by 0.05 eV (3.6%), where the percentages are of those energies' mean size. The film is taken to be this form of the crystal, though it may grow in another, or be amorphous.", "method": "Plane-wave PAW DFT in our DFT code. rev-vdW-DF2 made the structures and vibrations, from starts that learned potentials proposed, and r²SCAN+rVV10, optB88-vdW and RPBE are single points on those structures. optB88-vdW is close kin to rev-vdW-DF2, so their agreement shows little, and RPBE has no dispersion, so it binds large fragments too weakly. A star marks what is adsorbed. Each fragment is alone in its cell on a clean face, where a film that grows is crowded and rough. Energies are electronic, with no zero-point energy unless they say so. The slab is Al110Zr30, with its lowest 80 atoms held, in a cell of 2.45 nm² by 27.5 Å, with a dipole correction. Its k-mesh is 2×2 shifted for structures and 2×2 shifted for energies, which are extrapolated from a Gaussian smearing of 0.2 eV. Each energy had a search for lower electronic states. rev-vdW-DF2's also tested for a magnet, and the other methods have spin only where it found one. Wavenumbers are with the slab held still, so by the reduced mass the stretch of a bond to one of its atoms is too low, by up to about half where that atom is much the lighter. Reactants and products are each at their lowest found, and apart, from runs that aren't among those timed here. For a metal complex that any cycle doses, a whole silane, H2, O2, O3 and N2O, that is only among the forms in which it lands from the gas. Atoms count as bonded within 1.22 times the sum of their covalent radii plus 0.1 Å, and hollows of different stacking aren't told apart.", "search": "The learned potential PET-MAD began 18 scans and 40 guesses with the bonds half made, and refined the lowest, which it also tried at 24 other places. Another learned potential climbed from 32 copies of the lowest tops. DFT tried 4 of the lowest paths, and a lower one may exist. Moves between sites and conformers are taken to be faster than the step. One calculator jumped between all these structures, which is the likely cause of any warning on its trajectory's energy.", "known_errors": ["Against 15 barriers of small molecules on Ru, Rh, Ir and NiAl, derived from measurements (three are those of functionals that match molecular beams, one of them RPBE), the mean absolute error was 0.41 eV (46% of the mean size) in rev-vdW-DF2, 0.50 (55%) in r²SCAN+rVV10, 0.35 (39%) in optB88-vdW and 0.16 (18%) in RPBE. On average rev-vdW-DF2 put the 7 from the gas 0.56 eV (77%) too low, the 5 splittings on the surface 0.29 eV (31%) too low and the 3 recombinations 0.28 eV (22%) too high. In rev-vdW-DF2, 29 differences between them of over 0.2 eV (0.87 on average) were 58% off, and 86% had the right sign. So rev-vdW-DF2 missed our pass mark (0.2 eV and 25%, with differences under 50% off and 85% right in sign). RPBE met it. Trends between faces are barely tested. No measured case had a halogen, a precursor or a large ligand, or was on Mo or a silicide.", "In all 26 whole reactions that were checked against tabulated enthalpies (of metal halides, carbonyls and RuO₄), all four methods put the way from the gaseous precursor to the film too far uphill, by a mean 1.6 to 1.9 eV a molecule (47% to 57% of the mean size). Their spread doesn't show this error, and how it's shared among the steps is unknown.", "A random 162 steps were searched again on PET-MAD alone, about three times as hard and from another seed. In rev-vdW-DF2 its top was over 0.1 eV lower (about 14% of a typical barrier) in 24, and that much higher in 11. Only 10 of the lower ones were converged saddles that lead to the products, and those were at most 0.5 eV lower.", "As a test of the program alone, VASP made r²SCAN+rVV10 single points on the same structures for 1099 steps of smaller fragments without spin. Its barriers differed from our DFT code's by a mean 0.004 eV (0.6% of their mean size), and by at most 0.03."], "outcome": "The top is a saddle that was converged on DFT's forces, with a negative curvature along its mode. DFT relaxations from its two sides gave the structures before and after it. Those could stop at 0.05 eV/Å, so either may be a shelf and no true minimum. The saddle's mode hardly changes the reacting Zr–Cl or Cl–Al distance, so it's mainly another motion, such as a turn, a slide or an approach to the slab.", "top_above_the_reactants_eV": {"rev-vdW-DF2": 0.51, "r²SCAN+rVV10": 0.53, "optB88-vdW": 0.54, "RPBE": 0.6, "range": "0.09 eV, 17% of their mean size (0.03 eV without RPBE)"}, "reaction_energy_eV": {"rev-vdW-DF2": -0.17, "r²SCAN+rVV10": -0.18, "optB88-vdW": -0.11, "RPBE": -0.29, "range": "0.18 eV, 96% of their mean size (0.07 eV without RPBE)", "signs": "agree"}, "rates": {"about": "By transition-state theory, at kT/h over the highest in free energy of the top and the two sides, with no tunnelling, diffusion or count of equivalent paths. Where two fragments meet, a constant is per site, and is to be multiplied by both coverages. The adsorbate's atoms vibrate harmonically on a rigid slab, with imaginary modes and those under 50 cm⁻¹ raised to that, which understates the entropy of what is loosely bound.", "°C": [200, 300, 400], "forward": {"rev-vdW-DF2_zero_point_change_to_the_top_eV": -0.04, "rev-vdW-DF2_prefactor_over_the_top_at_300_°C_per_s": "2.7e+12", "log10_rate_constant_per_s": {"rev-vdW-DF2": [7.4, 8.3, 8.9], "r²SCAN+rVV10": [7.2, 8.1, 8.8], "optB88-vdW": [7.1, 8.0, 8.7], "RPBE": [6.4, 7.5, 8.3], "range": [1.0, 0.8, 0.6], "range_without_RPBE": [0.3, 0.3, 0.2]}}, "backward": {"rev-vdW-DF2_zero_point_change_to_the_top_eV": -0.02, "rev-vdW-DF2_prefactor_over_the_top_at_300_°C_per_s": "4.3e+12", "log10_rate_constant_per_s": {"rev-vdW-DF2": [5.6, 6.9, 7.7], "r²SCAN+rVV10": [5.3, 6.6, 7.5], "optB88-vdW": [5.9, 7.1, 8.0], "RPBE": [3.4, 5.0, 6.2], "range": [2.5, 2.1, 1.8], "range_without_RPBE": [0.6, 0.5, 0.5]}}}, "in_rev-vdW-DF2": {"apart": {"ZrCpCl3*": "Zr to 4 Al and 1 Zr; Cl to 1 Al (×3)", "AlH3*": "Al to 2 Al and 1 Zr; H to 1 Al (×2)", "AlH3Cl*": "Al to 4 Al and 1 Zr; Cl to 1 Al; H to 1 Al (×3)", "ZrCpCl2*": "Zr to 5 Al; Cl to 1 Al (×2)"}, "along_the_path": {"before": {"eV_against_the_top_on_the_structures_mesh": -0.16, "parting_Zr1–Cl12_Å": 2.67, "forming_Cl12–Al15_Å": 3.14, "bonded": "Zr to 5 Al; Cl to 1 Al (×3); Al to 2 Al and 1 Zr; H to 1 Al (×2)"}, "top": {"eV_against_the_top_on_the_structures_mesh": 0.0, "parting_Zr1–Cl12_Å": 2.77, "forming_Cl12–Al15_Å": 2.9, "bonded": "Zr to 5 Al; Cl to 1 Al (×3); Al to 4 Al and 1 Zr; H to 1 Al (×2)"}, "after": {"eV_against_the_top_on_the_structures_mesh": -0.9, "parting_Zr1–Cl12_Å": 5.13, "forming_Cl12–Al15_Å": 2.15, "bonded": "Zr to 5 Al; Cl to 1 Al (×2); Al to 2 Al and 1 Zr; H to 1 Al (×2); H to 2 Al"}}, "at_the_top": {"bonds_to_the_slab_Å": {"Zr1–Al(s)": [3.07, 3.1, 3.12, 3.35, 3.5], "Cl12–Al(s)": [2.31], "Cl13–Al(s)": [2.35], "Cl14–Al(s)": [2.29], "Al15–Al(s)": [2.67, 2.77, 2.86, 3.08], "Al15–Zr(s)": [2.82], "H16–Al(s)": [1.78], "H18–Al(s)": [1.86]}, "own_bonds_Å": {"Zr1–C2": 2.49, "Zr1–C4": 2.51, "C2–C4": 1.43, "Zr1–C6": 2.58, "C4–C6": 1.42, "Zr1–C8": 2.56, "C6–C8": 1.42, "Zr1–C10": 2.51, "C2–C10": 1.41, "C8–C10": 1.42, "Zr1–Cl12": 2.77, "Zr1–Cl13": 2.65, "Zr1–Cl14": 2.7, "Al15–H16": 1.76, "Al15–H17": 1.67, "Al15–H18": 1.78}, "bader_charge_e": -2.12, "bader_charges_e": {"Zr1": 1.66, "C2": -0.14, "C4": -0.15, "C6": -0.15, "C8": -0.14, "C10": -0.14, "Cl12": -0.82, "Cl13": -0.79, "Cl14": -0.81, "Al15": 1.43}, "work_function_eV": {"clean": 4.21, "with_it": 4.16}, "d_band_centre_of_the_bonded_atoms_when_clean_eV": 1.24, "largest_move_of_a_slab_atom_Å": 0.2, "wavenumbers_cm-1": "188i 36 47 59 67 84 118 124 136 161 167 186 190 195 222 234 240 246 263 285 287 302 539 586 594 637 703 779 799 806 817 828 829 879 892 998 1015 1050 1057 1126 1161 1193 1239 1246 1360 1365 1421 1433 1543 3131 3139 3148 3152 3161", "structure_Å": "Zr1 0.00 0.00 1.82; C2 0.90 -0.35 4.11; H3 1.21 0.55 4.65; C4 1.72 -1.14 3.25; H5 2.77 -0.96 3.02; C6 0.94 -2.21 2.77; H7 1.29 -3.03 2.15; C8 -0.37 -2.07 3.29; H9 -1.22 -2.72 3.08; C10 -0.39 -0.91 4.12; H11 -1.26 -0.53 4.66; Cl12 2.04 1.81 2.27; Cl13 -1.00 2.38 2.39; Cl14 -2.66 -0.44 2.05; Al15 4.64 2.54 1.19; H16 6.31 3.04 1.44; H17 4.07 3.97 1.83; H18 4.80 0.86 1.75; Al(s) -0.36 0.37 -1.24; Al(s) 2.04 1.40 -0.01; Al(s) -0.58 2.84 0.12; Al(s) -2.73 -0.85 -0.20; Al(s) -0.28 -2.29 -0.28; Zr(s) 4.22 2.37 -1.60; Al(s) 4.49 -0.02 0.14; Al(s) 4.12 4.97 -0.23; Al(s) 6.68 3.51 -0.23"}}, "notes": ["Whatever has over nine atoms other than H is in a wider cell than the rest. Each energy is taken against its own cell's clean slab.", "Past the top further bonds part, to give ZrCpCl2* + AlH2Cl* + H*, so the path doesn't end at the equation's products, and any backward rate follows only from detailed balance."], "run_times": ["a search for a fragment's poses with the learned potential PET-MAD (154 atoms): 2,607 s on 16 vCPUs (Intel Xeon).", "a search for a step's saddles with the learned potential PET-MAD (158 atoms): 1,751 s on 16 vCPUs (AMD EPYC).", "rev-vdW-DF2 search for a saddle and its ends in our DFT code, with the learned potential PET-MAD choosing the steps, 2 runs (158 atoms): 2,399 to 2,549 s each on 16 vCPUs (AMD EPYC, Intel Xeon).", "rev-vdW-DF2 relaxation of a slab in our DFT code (140 atoms): 65 s on 16 vCPUs (AMD EPYC).", "rev-vdW-DF2 single point on a slab in our DFT code, with a search for lower electronic states, 3 runs (140 to 158 atoms): 54 to 562 s each on 16 vCPUs (AMD EPYC, Intel Xeon).", "r²SCAN+rVV10 single point on a slab in our DFT code, with a search for lower electronic states, 2 runs (140 to 158 atoms): 182 to 318 s each on 16 vCPUs (AMD EPYC, Intel Xeon).", "optB88-vdW single point on a slab in our DFT code, with a search for lower electronic states, 2 runs (140 to 158 atoms): 87 to 205 s each on 16 vCPUs (Intel Xeon).", "RPBE single point on a slab in our DFT code, with a search for lower electronic states, 2 runs (140 to 158 atoms): 33 to 93 s each on 16 vCPUs (AMD EPYC, Intel Xeon).", "searches for saddles and their ends with a learned potential, and not DFT (158 atoms): 31 s on one shared H100.", "rev-vdW-DF2 force constants of an adsorbate by finite differences in our DFT code, 3 runs (158 atoms): 1,490 to 1,991 s each on 16 vCPUs (Intel Xeon)."]}